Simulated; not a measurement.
{"material": "amorphous Ta₂O₅ on monolayer MoTe₂", "family": "amorphous insulators on monolayer channels", "design": {"channel": "MoTe2", "host": "Ta", "guest": null, "share": 0.1, "nitrogen": 0}, "what": "one periodic stack of amorphous Ta₂O₅ and monolayer MoTe₂, with two interfaces", "formula": "Mo12Ta38H8O99Te24", "method": "A stack is periodic, with one perfect trigonal prismatic sheet of 12 formula units between the two faces of a film of the insulator. The film was melted and quenched alone by the learned potential PET-MAD, with every mass set to 25 u, and four hydrogens on each face, which extra anions balance (two H₂O in an oxide). Restraints kept it within 21 Å, the anions apart, and each hydrogen on an anion near its face. That potential, with D3's dispersion, laid the sheet on the film and set the stack's height. Then r²SCAN+rVV10 relaxed its atoms for up to about eight steps at Γ, and r²SCAN at one other k-point lined up the sheet and the film's middle by the potentials at their atoms. The insulator's edges are medians over 6 cells of the glass alone, which PET-MAD quenched and r²SCAN relaxed. They are from PBE0 with 1/ε∞ of exact exchange, in one snapshot of PET-MAD's zero-point and 300 K vibrations. The sheet is cut from the 2H crystal, as r²SCAN+rVV10 relaxes that. Its edges are the free sheet's in HSE06, each moved as spin–orbit coupling moves r²SCAN's. The code is our DFT code, but for the crystal, the spin–orbit shifts and the glass's ε∞, which are VASP's.", "check_against_measurements": {"summary": "This method failed its check, against 20 barriers for holes by photoemission on MoS₂ and WS₂ of one or more layers. A change of insulator was 1.31 eV off (root mean square), where 0.5 was allowed and predicting no change gives 1.28. The values were 1.0 eV off, and the worst, one each of TiO₂ and ZnO, 2.5 eV. Three changes of channel on silica were 0.95 eV off, against 0.57. Six conduction edges by internal photoemission were from 0.4 eV too low to 1.4 eV too high. These figures are from before hydrogen was tethered to the anions in the melt. The channel's gap, which the barrier for electrons subtracts, is unchecked, as are the density, the permittivity and the bonds.", "properties": {}}, "caveats": ["The barriers rest on the dipoles of the film's faces, which the potential and the assumed amount of hydrogen set, and the standard errors leave that out. The potential feels no long-range field, and nothing keeps a film unpolarised. So a stack's barriers are for the film's middle, between faces whose own can differ by 2 eV. An insulator that is grown on a sheet may meet it quite differently, and its screening of the sheet's gap isn't included.", "A stack has a gap if r²SCAN gives it over 0.3 eV at its one k-point. The others are averaged in, and the mean is unsound if they are the majority.", "By our own rule, a cell is partly crystallised if its cations' strongest Bragg peak is over half a perfect crystal's. Glassy ones have 0.15 to 0.4 of it, and some lie between.", "The hybrid's gaps of these glasses can miss those of real films by about 2 eV either way. Silica's is 9.9 eV against a measured 8.9 (Afanas'ev and Stesmans, 2000).", "The quick quench leaves defects in some films, such as molecules of water, or silicon with under four anions."], "this_stack": {"electron_barrier_ev": 0.848, "hole_barrier_ev": 3.458, "r2scan_gap_at_one_k_point_ev": 1.522}, "mean_of_all_stacks": {"electron_barrier_ev": 0.472, "hole_barrier_ev": 3.834, "percent_with_a_gap": 100.0}, "partly_crystallised": false, "strongest_bragg_peak_of_the_cations": 0.256, "closest_pair_across_without_hydrogen": {"atoms": "Te–O", "angstrom": 3.12}, "hydrogens_on_no_anion": 0, "quench_ps": 14.4, "structure_from_learned_potential": {"lattice_angstrom": [[12.271, 0.0, 0.0], [-6.135, 10.627, 0.0], [0.0, 0.0, 26.774]], "sites_fractional": [["Mo", 0.1682, 0.6803, 0.0672], ["Te", 0.8328, 0.3463, 0.0012], ["Te", 0.8337, 0.3502, 0.1333], ["Mo", 0.3351, 0.0131, 0.0678], ["Te", 0.0017, 0.6808, 0.9996], ["Te", 0.0011, 0.6809, 0.1338], ["Mo", 0.1695, 0.1813, 0.068], ["Te", 0.8344, 0.8472, 0.9996], ["Te", 0.8342, 0.8469, 0.1338], ["Mo", 0.334, 0.5132, 0.0675], ["Te", 0.0031, 0.1833, 0.0021], ["Te", 0.0009, 0.1804, 0.1345], ["Mo", 0.5016, 0.8473, 0.0671], ["Te", 0.1678, 0.5133, 0.0001], ["Te", 0.1685, 0.5149, 0.1348], ["Mo", 0.5018, 0.3465, 0.0674], ["Te", 0.1693, 0.0148, 0.0004], ["Te", 0.1677, 0.0129, 0.1344], ["Mo", 0.6676, 0.6801, 0.0668], ["Te", 0.3356, 0.3466, 0.0004], ["Te", 0.3357, 0.3475, 0.1346], ["Mo", 0.8339, 0.0139, 0.0674], ["Te", 0.5002, 0.6792, 1.0], ["Te", 0.5016, 0.6807, 0.1341], ["Mo", 0.6672, 0.1788, 0.0681], ["Te", 0.3347, 0.847, 0.0], ["Te", 0.3351, 0.8464, 0.1345], ["Mo", 0.8341, 0.5158, 0.0666], ["Te", 0.5016, 0.1786, 0.0007], ["Te", 0.5013, 0.1798, 0.1348], ["Mo", 0.0015, 0.8474, 0.0669], ["Te", 0.6661, 0.5124, 0.9993], ["Te", 0.668, 0.5145, 0.134], ["Mo", 0.002, 0.3491, 0.068], ["Te", 0.668, 0.0139, 0.0001], ["Te", 0.6676, 0.0125, 0.1348], ["Ta", 0.5674, 0.3611, 0.7406], ["O", 0.4142, 0.5916, 0.6884], ["Ta", 0.7464, 0.2113, 0.4902], ["O", 0.0333, 0.6347, 0.7502], ["O", 0.9749, 0.8398, 0.3934], ["O", 0.8517, 0.6047, 0.4664], ["Ta", 0.8232, 0.1738, 0.749], ["O", 0.8867, 0.0239, 0.3734], ["Ta", 0.3324, 0.3802, 0.5037], ["O", 0.668, 0.3947, 0.586], ["O", 0.8803, 0.2375, 0.8183], ["Ta", 0.4968, 0.8918, 0.4621], ["O", 0.3228, 0.344, 0.62], ["Ta", 0.9892, 0.7115, 0.43], ["O", 0.2677, 0.0196, 0.5377], ["O", 0.1218, 0.7887, 0.6739], ["O", 0.7192, 0.7876, 0.5457], ["O", 0.8554, 0.4347, 0.7911], ["O", 0.094, 0.8355, 0.4797], ["Ta", 0.5885, 0.6333, 0.7946], ["Ta", 0.088, 0.4767, 0.4871], ["O", 0.8079, 0.0894, 0.6826], ["O", 0.2636, 0.7106, 0.7823], ["Ta", 0.4022, 0.5432, 0.6204], ["O", 0.479, 0.1942, 0.7652], ["O", 0.1917, 0.4088, 0.5016], ["Ta", 0.0808, 0.4014, 0.6623], ["O", 0.9187, 0.5712, 0.5645], ["O", 0.3722, 0.0653, 0.8419], ["Ta", 0.7471, 0.9027, 0.7146], ["O", 0.6657, 0.564, 0.5248], ["O", 0.8271, 0.0191, 0.767], ["O", 0.3452, 0.189, 0.2974], ["Ta", 0.3545, 0.7095, 0.354], ["O", 0.4146, 0.3965, 0.3558], ["O", 0.9482, 0.2822, 0.6211], ["Ta", 0.7962, 0.1226, 0.611], ["O", 0.8366, 0.1436, 0.4573], ["O", 0.1403, 0.8028, 0.5818], ["O", 0.4641, 0.5045, 0.8517], ["O", 0.6625, 0.2364, 0.8645], ["O", 0.4707, 0.2106, 0.3863], ["Ta", 0.3302, 0.2345, 0.3808], ["O", 0.6703, 0.1421, 0.754], ["Ta", 0.5035, 0.3504, 0.6056], ["O", 0.1852, 0.0658, 0.6396], ["O", 0.0115, 0.5236, 0.6559], ["O", 0.484, 0.6995, 0.7879], ["O", 0.8426, 0.4328, 0.3883], ["O", 0.6523, 0.6321, 0.3305], ["O", 0.2192, 0.4822, 0.6204], ["O", 0.4882, 0.3061, 0.9058], ["O", 0.8177, 0.8826, 0.6559], ["Ta", 0.0166, 0.2577, 0.8629], ["Ta", 0.0306, 0.0138, 0.3963], ["O", 0.4375, 0.8199, 0.3003], ["O", 0.5459, 0.5185, 0.6252], ["Ta", 0.5601, 0.5623, 0.3826], ["O", 0.5884, 0.0484, 0.4936], ["O", 0.1559, 0.1411, 0.3535], ["O", 0.2021, 0.2023, 0.524], ["O", 0.9253, 0.3677, 0.5034], ["O", 0.6318, 0.4575, 0.4042], ["O", 0.8618, 0.0382, 0.5789], ["O", 0.316, 0.469, 0.7773], ["O", 0.1876, 0.3578, 0.889], ["O", 0.6196, 0.9947, 0.62], ["Ta", 0.6585, 0.3246, 0.3883], ["O", 0.8698, 0.6047, 0.6799], ["O", 0.824, 0.2104, 0.236], ["O", 0.7083, 0.6742, 0.849], ["O", 0.1585, 0.8862, 0.7842], ["O", 0.5835, 0.8648, 0.7025], ["Ta", 0.8012, 0.2541, 0.3021], ["O", 0.3315, 0.7559, 0.695], ["O", 0.8999, 0.7535, 0.6078], ["O", 0.1705, 0.6064, 0.5392], ["O", 0.7145, 0.3905, 0.7118], ["O", 0.442, 0.307, 0.6855], ["O", 0.426, 0.1637, 0.612], ["O", 0.1917, 0.5919, 0.3363], ["O", 0.3669, 0.8093, 0.4087], ["O", 0.7193, 0.7635, 0.7548], ["O", 0.5595, 0.5141, 0.7459], ["Ta", 0.7785, 0.087, 0.3896], ["O", 0.0099, 0.9483, 0.5487], ["O", 0.6241, 0.9427, 0.4107], ["O", 0.6842, 0.1935, 0.4161], ["O", 0.3413, 0.2521, 0.8227], ["O", 0.0278, 0.6514, 0.3711], ["Ta", 0.0065, 0.4866, 0.361], ["O", 0.1978, 0.0534, 0.4309], ["Ta", 0.5867, 0.6565, 0.4989], ["Ta", 0.1395, 0.0429, 0.5002], ["O", 0.34, 0.9671, 0.7275], ["Ta", 0.5065, 0.2403, 0.8498], ["O", 0.901, 0.2615, 0.3589], ["O", 0.1061, 0.2555, 0.8065], ["Ta", 0.8586, 0.8748, 0.5851], ["Ta", 0.9046, 0.4937, 0.7194], ["O", 0.3728, 0.92, 0.6207], ["O", 0.7039, 0.3467, 0.4852], ["O", 0.9237, 0.3383, 0.7156], ["Ta", 0.328, 0.6231, 0.7435], ["Ta", 0.7666, 0.4928, 0.5276], ["O", 0.4565, 0.5127, 0.4598], ["Ta", 0.8276, 0.3674, 0.8535], ["O", 0.2351, 0.1406, 0.7377], ["Ta", 0.3025, 0.0537, 0.7759], ["O", 0.7454, 0.1974, 0.5605], ["O", 0.8259, 0.5003, 0.8893], ["O", 0.94, 0.0943, 0.8896], ["O", 0.167, 0.5006, 0.721], ["O", 0.3112, 0.2937, 0.4418], ["O", 0.0816, 0.4495, 0.4169], ["O", 0.6751, 0.2971, 0.3181], ["O", 0.6605, 0.6933, 0.4366], ["O", 0.1289, 0.2707, 0.6832], ["Ta", 0.9897, 0.6737, 0.628], ["Ta", 0.4731, 0.8542, 0.6469], ["O", 0.346, 0.8559, 0.5027], ["Ta", 0.2474, 0.2197, 0.6747], ["Ta", 0.1799, 0.7595, 0.5192], ["O", 0.946, 0.4262, 0.2953], ["O", 0.4397, 0.631, 0.3724], ["Ta", 0.2838, 0.3625, 0.8296], ["O", 0.9972, 0.0359, 0.4615], ["Ta", 0.1975, 0.7891, 0.7382], ["O", 0.4449, 0.3389, 0.5405], ["O", 0.4252, 0.5444, 0.5462], ["Ta", 0.2851, 0.0044, 0.6053], ["O", 0.5232, 0.7756, 0.4937], ["O", 0.7043, 0.0822, 0.3233], ["O", 0.4571, 0.7253, 0.6073], ["O", 0.965, 0.3718, 0.8915], ["O", 0.0892, 0.6386, 0.4629], ["O", 0.6078, 0.3943, 0.8115], ["H", 0.419, 0.259, 0.2828], ["H", 0.8956, 0.2731, 0.2175], ["H", 0.5214, 0.8926, 0.302], ["H", 0.2733, 0.1857, 0.2812], ["H", 0.5038, 0.4743, 0.8752], ["H", 0.7823, 0.5432, 0.878], ["H", 0.7917, 0.7435, 0.8429], ["H", 0.9723, 0.0376, 0.8919]]}, "structure_after_r2scan": {"lattice_angstrom": [[12.271, 0.0, 0.0], [-6.135, 10.627, 0.0], [0.0, 0.0, 26.774]], "sites_fractional": [["Mo", 0.1931, 0.7188, 0.0655], ["Te", 0.8578, 0.3867, 0.0009], ["Te", 0.8625, 0.3906, 0.1318], ["Mo", 0.3601, 0.0543, 0.0666], ["Te", 0.027, 0.721, 0.9983], ["Te", 0.0279, 0.7221, 0.1328], ["Mo", 0.1953, 0.2202, 0.0661], ["Te", 0.8623, 0.888, 0.9988], ["Te", 0.8603, 0.887, 0.1318], ["Mo", 0.3591, 0.5543, 0.0654], ["Te", 0.0294, 0.2238, 0.9999], ["Te", 0.0273, 0.2214, 0.1325], ["Mo", 0.5284, 0.8873, 0.0649], ["Te", 0.1941, 0.5547, 0.9972], ["Te", 0.1949, 0.5551, 0.1336], ["Mo", 0.5295, 0.3878, 0.0662], ["Te", 0.1964, 0.0557, 0.9982], ["Te", 0.1942, 0.0545, 0.1338], ["Mo", 0.6926, 0.7185, 0.0649], ["Te", 0.3622, 0.3875, 0.999], ["Te", 0.3615, 0.3883, 0.1327], ["Mo", 0.8595, 0.0546, 0.0653], ["Te", 0.5262, 0.7196, 0.9977], ["Te", 0.5272, 0.7203, 0.1322], ["Mo", 0.6929, 0.2167, 0.0675], ["Te", 0.36, 0.8878, 0.9987], ["Te", 0.3608, 0.886, 0.1324], ["Mo", 0.8585, 0.5572, 0.0658], ["Te", 0.5289, 0.219, 0.0], ["Te", 0.5276, 0.2202, 0.1342], ["Mo", 0.0304, 0.8895, 0.0656], ["Te", 0.692, 0.5522, 0.9973], ["Te", 0.6933, 0.5556, 0.1336], ["Mo", 0.0308, 0.3911, 0.0658], ["Te", 0.6943, 0.055, 0.9977], ["Te", 0.6928, 0.0493, 0.1334], ["Ta", 0.5758, 0.3673, 0.7316], ["O", 0.4126, 0.5839, 0.6854], ["Ta", 0.7432, 0.1978, 0.4891], ["O", 0.0544, 0.6419, 0.7471], ["O", 0.969, 0.8272, 0.3918], ["O", 0.8494, 0.5849, 0.4696], ["Ta", 0.8222, 0.1677, 0.7521], ["O", 0.8935, 0.0248, 0.3731], ["Ta", 0.3096, 0.3649, 0.5024], ["O", 0.6434, 0.357, 0.5811], ["O", 0.8789, 0.239, 0.8207], ["Ta", 0.4995, 0.8803, 0.4593], ["O", 0.3143, 0.3371, 0.617], ["Ta", 0.9776, 0.6951, 0.429], ["O", 0.2366, 0.9746, 0.543], ["O", 0.1365, 0.8103, 0.6702], ["O", 0.7035, 0.7632, 0.5499], ["O", 0.8737, 0.4468, 0.7927], ["O", 0.081, 0.8277, 0.478], ["Ta", 0.5876, 0.5977, 0.7949], ["Ta", 0.0759, 0.4752, 0.49], ["O", 0.8057, 0.0819, 0.685], ["O", 0.2828, 0.7152, 0.7807], ["Ta", 0.3949, 0.5336, 0.6179], ["O", 0.4921, 0.2085, 0.7636], ["O", 0.1704, 0.3978, 0.507], ["Ta", 0.0822, 0.3835, 0.6646], ["O", 0.8932, 0.5493, 0.5725], ["O", 0.3953, 0.0748, 0.8394], ["Ta", 0.7347, 0.8879, 0.7195], ["O", 0.6602, 0.5436, 0.5236], ["O", 0.8148, 0.0096, 0.7704], ["O", 0.365, 0.1598, 0.3123], ["Ta", 0.341, 0.6888, 0.3535], ["O", 0.41, 0.3812, 0.3586], ["O", 0.9437, 0.2765, 0.6226], ["Ta", 0.7935, 0.1148, 0.6138], ["O", 0.8488, 0.15, 0.4574], ["O", 0.1231, 0.7752, 0.5828], ["O", 0.4452, 0.4876, 0.8499], ["O", 0.6708, 0.2596, 0.8615], ["O", 0.4626, 0.2113, 0.4059], ["Ta", 0.3185, 0.2224, 0.3863], ["O", 0.6712, 0.1415, 0.7555], ["Ta", 0.4833, 0.3296, 0.601], ["O", 0.1339, 0.0285, 0.6397], ["O", 0.0124, 0.5197, 0.6565], ["O", 0.4807, 0.6654, 0.7862], ["O", 0.8326, 0.4151, 0.3943], ["O", 0.6299, 0.6279, 0.3292], ["O", 0.2137, 0.4742, 0.6196], ["O", 0.4842, 0.3175, 0.899], ["O", 0.8006, 0.8645, 0.6597], ["Ta", 0.0097, 0.2444, 0.8664], ["Ta", 0.027, 0.0008, 0.3967], ["O", 0.4212, 0.7784, 0.2953], ["O", 0.536, 0.5027, 0.6165], ["Ta", 0.549, 0.5519, 0.3827], ["O", 0.593, 0.0329, 0.494], ["O", 0.1562, 0.1234, 0.3528], ["O", 0.19, 0.1845, 0.5252], ["O", 0.9053, 0.3821, 0.5046], ["O", 0.6392, 0.4628, 0.401], ["O", 0.8517, 0.0227, 0.583], ["O", 0.3048, 0.4479, 0.7721], ["O", 0.1836, 0.347, 0.8859], ["O", 0.6149, 0.9929, 0.6228], ["Ta", 0.6482, 0.3166, 0.401], ["O", 0.8794, 0.6087, 0.6872], ["O", 0.7588, 0.2181, 0.2358], ["O", 0.7172, 0.6531, 0.8465], ["O", 0.1765, 0.891, 0.7849], ["O", 0.5714, 0.8521, 0.7047], ["Ta", 0.7745, 0.2501, 0.3048], ["O", 0.3242, 0.7459, 0.692], ["O", 0.8948, 0.7435, 0.6119], ["O", 0.1666, 0.6128, 0.5373], ["O", 0.7281, 0.3882, 0.7114], ["O", 0.4534, 0.3068, 0.6791], ["O", 0.3573, 0.142, 0.6181], ["O", 0.1746, 0.5729, 0.3391], ["O", 0.3744, 0.8071, 0.4038], ["O", 0.7116, 0.755, 0.7604], ["O", 0.5768, 0.5243, 0.7316], ["Ta", 0.7811, 0.0848, 0.389], ["O", 0.99, 0.9297, 0.5497], ["O", 0.6354, 0.9331, 0.4118], ["O", 0.6802, 0.1728, 0.4154], ["O", 0.3255, 0.2287, 0.8171], ["O", 0.0087, 0.6311, 0.3708], ["Ta", 0.9913, 0.465, 0.3623], ["O", 0.1963, 0.0513, 0.435], ["Ta", 0.576, 0.637, 0.5004], ["Ta", 0.1252, 0.0226, 0.5035], ["O", 0.3572, 0.9712, 0.7275], ["Ta", 0.514, 0.2548, 0.845], ["O", 0.8981, 0.2602, 0.3575], ["O", 0.091, 0.2385, 0.8064], ["Ta", 0.843, 0.856, 0.5893], ["Ta", 0.9164, 0.4921, 0.7221], ["O", 0.368, 0.9191, 0.6216], ["O", 0.68, 0.3225, 0.48], ["O", 0.9283, 0.3322, 0.7175], ["Ta", 0.3337, 0.6134, 0.7428], ["Ta", 0.7564, 0.4685, 0.5277], ["O", 0.4523, 0.4878, 0.4615], ["Ta", 0.8418, 0.38, 0.8565], ["O", 0.2481, 0.1339, 0.7291], ["Ta", 0.3162, 0.0586, 0.7755], ["O", 0.749, 0.1871, 0.5592], ["O", 0.8396, 0.5175, 0.886], ["O", 0.9357, 0.0777, 0.8875], ["O", 0.1675, 0.4946, 0.7204], ["O", 0.2644, 0.2881, 0.4386], ["O", 0.0701, 0.4395, 0.4214], ["O", 0.6451, 0.2777, 0.3289], ["O", 0.6489, 0.6791, 0.4378], ["O", 0.1295, 0.2573, 0.679], ["Ta", 0.9817, 0.6576, 0.6299], ["Ta", 0.4689, 0.8482, 0.6467], ["O", 0.3483, 0.8553, 0.4971], ["Ta", 0.2419, 0.1922, 0.6651], ["Ta", 0.1831, 0.7705, 0.5157], ["O", 0.9205, 0.4182, 0.2967], ["O", 0.4174, 0.6068, 0.3779], ["Ta", 0.2688, 0.342, 0.825], ["O", 0.986, 0.0117, 0.4624], ["Ta", 0.2136, 0.7924, 0.7382], ["O", 0.4255, 0.3209, 0.5358], ["O", 0.4102, 0.5342, 0.5432], ["Ta", 0.2355, 0.9522, 0.6151], ["O", 0.515, 0.7582, 0.4916], ["O", 0.7048, 0.0772, 0.3245], ["O", 0.4551, 0.7209, 0.6063], ["O", 0.9654, 0.3652, 0.8952], ["O", 0.0969, 0.6459, 0.4601], ["O", 0.5925, 0.4174, 0.8049], ["H", 0.454, 0.2103, 0.3043], ["H", 0.8219, 0.2757, 0.2125], ["H", 0.5067, 0.846, 0.2911], ["H", 0.3173, 0.1674, 0.2851], ["H", 0.4754, 0.4533, 0.8762], ["H", 0.8033, 0.5681, 0.8742], ["H", 0.7824, 0.7403, 0.8451], ["H", 0.9082, 0.022, 0.9162]]}, "definitions": "The barrier for holes is the channel's valence edge less the insulator's, and that for electrons is the insulator's conduction edge less the channel's. By our own rule, the glass's valence edge passes over one filled level for every 20 anions, which in oxides usually puts it 0.2 to 0.7 eV under the highest, and with nitrogen can put it further. Its conduction edge passes over up to as many empty levels that are spread over fewer than ten atoms.", "run_times": ["r²SCAN and HSE06 on the channel in our DFT code, 2 runs (3 to 12 atoms): 17 to 235 s each on 16 vCPUs (AMD EPYC, Intel Xeon).", "melt, quench and vibrations of the glass with PET-MAD, 6 runs (98 atoms): 900 to 1,981 s each on 4 vCPUs (AMD EPYC, Intel Xeon).", "r²SCAN relaxation of the glass in our DFT code, 6 runs (98 atoms): 135 to 507 s each on 16 vCPUs (AMD EPYC, Intel Xeon).", "levels of the glass in our DFT code, once with HSE06 and twice with dielectric-dependent PBE0, 6 runs (98 atoms): 205 to 414 s each on 16 vCPUs (AMD EPYC).", "melt and quench of the film with PET-MAD, 16 runs (145 atoms): 1,955 to 2,826 s each on 4 vCPUs (AMD EPYC).", "relaxation of the sheet on the film with PET-MAD and D3, 16 runs (181 atoms): 426 to 715 s each on 4 vCPUs (AMD EPYC).", "r²SCAN+rVV10 relaxation of the stack in our DFT code, 16 runs (181 atoms): 100 to 354 s each on 16 vCPUs (AMD EPYC, Intel Xeon)."]}